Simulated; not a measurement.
{"formula": "Sr2Ga", "space_group": "I4/mmm", "property": "plasma frequency and Fermi velocity", "method": {"name": "r²SCAN+rVV10", "program": "The DFT code and BoltzTraP2 26.3.1", "known_error": "In our tests on 28 metals, its plasma frequencies missed the measured ones by 13% in the median and were mostly too high, most of all in the magnets Fe and FeSn, at 1.7 and 2.6 times the measured."}, "notes": ["BoltzTraP2 interpolated the bands from 406 irreducible k-points. The sums over the Fermi surface are at 300 K, without spin–orbit coupling. The plasma frequency is Drude's, unscreened. All electrons are taken to have one mean free path λ, which isn't calculated. Correlations that make electrons heavier are left out.", "These are the figures of the magnetic order that is given, and can change much with that order."], "caution": "The crystal's structure or ground state is in some doubt; see the notes after the results.", "values": {"plasma_frequency_eV": 2.93, "rms_fermi_velocity_1e5_m_per_s": 5.31, "resistivity_times_mean_free_path_1e-16_ohm_m2": 33.3, "lowest_plasma_frequency_eV": 2.63, "highest_plasma_frequency_eV": 3.08, "resistivity_times_mean_free_path_along_best_axis_1e-16_ohm_m2": 29.6, "resistivity_times_mean_free_path_along_worst_axis_1e-16_ohm_m2": 44.5}, "structure": {"cell": {"a": 3.912, "c": 14.459}, "sites": [["Sr", "4e", 0, 0, 0.3717], ["Ga", "2a", 0, 0, 0]], "relaxed_in": "r²SCAN+rVV10", "starting_structure": "a calculated one from the Alexandria database"}, "ground_state": {"method": "r²SCAN+rVV10", "program": "dft", "energy_above_hull_meV_per_atom": null, "magnetic_order": "antiferromagnetic"}, "notes_on_the_results": {"notes": ["The plasma frequency is 3.08 eV in the ab plane and 2.63 along c, with a root mean square of 2.93. On their own k-mesh, these sums have 0.43 states per eV and atom at the Fermi level.", "The resistivity times λ is 29.6 × 10⁻¹⁶ Ω m² in the ab plane and 44.5 along c, with a harmonic mean of 33.3.", "The remaining notes are on the crystal's structure and ground state.", "The spin density's absolute value adds up to 0.78 μB per formula unit, and the moments within atomic spheres, without their signs, to 0.24. Before it's relaxed, this state lies 3.3 meV per atom below the one without spin, and 3.5 on a finer k-mesh. Another pattern of the spins is too close in energy to rank, so the pattern is in doubt, and with it the bands near the Fermi level. DFT often gives a metal weak moments that the real one lacks, so this one's may not be real.", "In its magnetic order, a distortion strains the crystal by up to 0.3%, which is averaged out in the structure that is given.", "The energy above the hull has no value, since the competing phases weren't searched for spins that no one atom holds, which could lower them too. The crystal's state without spin lies at least 39 meV per atom above the hull, by our list of measured and predicted phases in the same method, and perhaps much more. Another structure of this formula, one from Alexandria in space group C2/m, lies 26 meV per atom below the crystal's state without spin."]}, "run_times": {"this_property": ["r²SCAN+rVV10 single point with band energies, 5 runs (6 atoms, 972 k-points, spin-polarised): from 92 s (bands at 80 k-points) to 2.7 min (bands at 406 k-points) on 4 vCPUs (Intel Xeon), summing to 11 min.", "BoltzTraP2, band interpolation and Boltzmann transport, 3 runs (6 atoms): from 7 s (10 bands, 80 irreducible k-points) to 12 s (12 bands, 406 irreducible k-points) on 4 vCPUs, summing to 29 s.", "Together these used 47 vCPU-minutes."]}}